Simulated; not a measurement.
{"formula": "Au8Zn3Ga2", "space_group": "Cmmm", "property": "Mössbauer parameters", "of": {"nucleus": "197Au"}, "method": {"name": "r²SCAN", "program": "dft", "known_error": "Those of linear gold(I) were 11 to 38% too small, and those of square-planar gold(III) up to 1.9 mm/s off, most of all where the measured one is near zero."}, "notes": ["Spin–orbit coupling is left out, which can move the gradients at and beside Au. In our tests it moved some heavy elements' by next to nothing, and Bi's in Bi₂Se₃ by over half.", "The line was fitted to shifts from −1.47 to +2.45 mm/s, so one outside that range may be further off."], "caution": "Some of these results are doubtful; see the notes after them.", "structure": {"cell": {"a": 8.796, "b": 12.071, "c": 4.362}, "sites": [["Au", "4i", 0, 0.1169, 0], ["Au", "4i", 0, 0.3623, 0], ["Au", "8q", 0.2476, 0.3729, 0.5], ["Zn", "2c", 0.5, 0, 0.5], ["Zn", "4g", 0.2541, 0, 0], ["Ga", "4j", 0, 0.2386, 0.5]], "relaxed_in": "r²SCAN", "starting_structure": "a calculated one from the Alexandria database"}, "values": {"sites": {"Au1": {"isomer_shift_mm_per_s": null, "quadrupole_splitting_mm_per_s": -1.0, "Vzz_1e21_V_per_m2": -9.28, "asymmetry": 0.29, "Vzz_axis": "along b (towards a neighbouring Au)"}, "Au2": {"isomer_shift_mm_per_s": null, "quadrupole_splitting_mm_per_s": 0.79, "Vzz_1e21_V_per_m2": 7.11, "asymmetry": 0.51, "Vzz_axis": "along a"}, "Au3": {"isomer_shift_mm_per_s": null, "quadrupole_splitting_mm_per_s": -0.99, "Vzz_1e21_V_per_m2": -8.91, "asymmetry": {"from": 0.52, "to": 0.56}}}}, "ground_state": {"method": "r²SCAN", "program": "dft", "energy_above_hull_meV_per_atom": 52, "magnetic_order": "none"}, "notes_on_the_results": {"notes": ["The parameters are for atoms at rest. Velocities are for the γ ray of 77.3 keV. The splitting has the sign of eQVzz, for the ground level's tabulated quadrupole moment Q of +547 mb (Stone, IAEA, INDC(NDS)-0833, 2021). A site's number counts its element's sites in the structure's order.", "At Au1 the isomer shift comes out as +1.95 mm/s.", "At Au1, a coarser mesh of k-points changes the quadrupole splitting by 0.05 mm/s.", "At Au2 the isomer shift comes out as +2.52 mm/s.", "At Au2, a coarser mesh of k-points changes the quadrupole splitting by 0.11 mm/s.", "At Au3 the isomer shift comes out as +2.17 mm/s.", "At Au3, a coarser mesh of k-points changes the quadrupole splitting by 0.09 mm/s.", "By Löwdin's projections in the DFT code, Au1's d orbitals hold 9.72 electrons, and dxy + dx²−y² − (dxz + dyz)/2 − dz² is +0.02, with z along the axis of Vzz; Au2's d orbitals hold 9.73 electrons, and dxy + dx²−y² − (dxz + dyz)/2 − dz² is −0.06, with z along the axis of Vzz; Au3's d orbitals hold 9.73 electrons, and dxy + dx²−y² − (dxz + dyz)/2 − dz² is +0.04, with z along the axis of Vzz. These counts move charge from anions to cations, so they compare only between sites with like neighbours, and to about 0.03 electron. A positive imbalance makes Vzz more positive, but uneven p orbitals, which aren't counted, often outweigh it.", "The isomer shift is against a source in Pt, from the density at the nucleus by a straight line that is fitted to the measured shifts of 12 sites. It misses those by nearly a fifth of their range, so the shift isn't given as a value.", "The remaining notes are on the crystal's structure and ground state.", "The crystal's relaxation began in space group P2/m with 13 atoms in the primitive cell, and ended within 0.03 Å of the higher symmetry of space group Cmmm."]}, "run_times": {"this_property": ["r²SCAN single point with electric field gradients (13 atoms, 864 k-points): 88 s on 16 vCPUs (Intel Xeon).", "r²SCAN single point with electric field gradients on a coarser k-mesh as a check (13 atoms, 384 k-points): 1.8 min on 4 vCPUs (Intel Xeon).", "r²SCAN single point (13 atoms, 384 k-points): 16 s on 16 vCPUs (AMD EPYC).", "Together these used 35 vCPU-minutes."]}}